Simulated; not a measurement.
{"formula": "Tl3Bi3PaSe8", "space_group": "R-3m", "property": "effective masses", "method": {"name": "r²SCAN+rVV10 without spin–orbit coupling or phonons, as the bare bands' conductivity masses, averaged over each edge's carriers at 300 K", "program": "The DFT code and BoltzTraP2 26.3.1", "known_error": "We have no test on magnets or on bands as narrow as its holes', whose masses depend strongly on the functional, and whose real carriers often hop as small polarons."}, "notes": ["A carrier's mass is the harmonic mean over directions.", "The distance to the next band is the least at one k-point, among the states within 0.1 eV of the edge.", "The masses are averaged over magnetic domains.", "The moments are held in their order, which a real crystal may have lost at 300 K. Another order, even of nearly the same energy, can halve or double a heavy mass.", "In reality an actinide's 5f bands are much changed by spin–orbit coupling and by correlation, which are left out, so the figures for any edge that is made of them are only a rough guide.", "The remaining notes are on the crystal's structure and ground state.", "Few compounds of Pa have been made, so a missing competing phase is likelier than usual.", "A partly filled 5f shell has several states in r²SCAN, and a calculation can end in one that is up to 0.1 eV per atom above the lowest, with another gap and another ranking of the magnetic orders.", "r²SCAN puts the filled 5f levels of protactinium too high and the empty ones too low, so the real gap may be much wider than r²SCAN's.", "With spin–orbit coupling a gap in r²SCAN+rVV10 is usually too narrow, so it needn't be nearer the real one than the gap without.", "r²SCAN+rVV10 can choose the wrong magnetic order, or give one to a crystal that really has none."], "caution": "Some of these results are doubtful; see the notes after them.", "values": {"electron_mass_mₑ": 0.43, "electron_masses_by_direction_mₑ": {"in the ab plane": 0.49, "along c": 0.35}, "electron_density_of_states_mass_mₑ": 0.44, "effective_density_of_conduction_states_at_300_K_per_cm3": 7.4e+18, "distance_to_the_next_conduction_band_of_its_spin_eV": 0.09, "hole_mass_mₑ": 19, "hole_masses_by_direction_mₑ": {"in the ab plane": 17, "along c": 26}, "hole_density_of_states_mass_mₑ": 12, "effective_density_of_valence_states_at_300_K_per_cm3": 1.1e+21, "distance_to_the_next_valence_band_of_its_spin_eV": 0.97}, "structure": {"cell": {"a": 8.429, "c": 22.819}, "sites": [["Tl", "9d", 0.5, 0, 0.5], ["Bi", "9e", 0.5, 0, 0], ["Pa", "3a", 0, 0, 0], ["Se", "6c", 0, 0, 0.2604], ["Se", "18h", 0.1633, 0.8367, 0.0711]], "relaxed_in": "r²SCAN+rVV10", "starting_structure": "a calculated one from the Alexandria database"}, "ground_state": {"method": "r²SCAN+rVV10", "program": "dft", "energy_above_hull_meV_per_atom": 21, "magnetic_order": "antiferromagnetic"}, "notes_on_the_results": {"notes": ["Spin–orbit coupling, which is left out, takes much of r²SCAN+rVV10's gap, so the real masses may be far from these, and even several times lighter.", "HSE06 puts a band edge in another valley, so the masses may differ from these.", "The gap of these bands, 0.12 eV, is well under HSE06's, 1.05, so their edges may be other states than the real ones, or have other shapes.", "The magnetic cell is twice as large as the crystal's primitive cell. That folds the bands, so the next band can be the same one, brought from another wavevector.", "The remaining notes are on the crystal's structure and ground state.", "The ground state's moments on protactinium are the spins alone, without the orbital moments that spin–orbit coupling brings. The real moments on protactinium, and their order, may be quite different, or they may vanish."]}, "run_times": {"this_property": ["r²SCAN+rVV10 single point with band energies, 6 runs (30 atoms, 108 k-points, spin-polarised): from 1.7 min (bands at 22 k-points) to 8.9 min (bands at 320 k-points) on 16 vCPUs, summing to 29 min.", "BoltzTraP2, band interpolation and Boltzmann transport (30 atoms, 10 bands, 659 irreducible k-points): 8 s on 4 vCPUs (AMD EPYC).", "Together these used 7.9 vCPU-hours."]}}